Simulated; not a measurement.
{"formula": "Ta2VO6", "space_group": "C2/m", "property": "dielectric response", "method": {"name": "r²SCAN+U (U = 1 eV on V) finite displacements for the vibrations and the Born charges, by forces and Berry phases, and HSE06 perturbation theory for the electronic permittivity, at 0 K, in its magnetic order", "program": "dft", "known_error": "In our tests of this method on magnetic insulators in which HSE06 gave a value, most of them with a U, the electronic permittivity was typically 5% from the measured one (12 crystals, whose mean errors reached 10%), and the static one typically 7% (15, many measured at room temperature, whose mean errors reached 21%)."}, "notes": ["Perturbation theory here doesn't take r²SCAN with spin, so the electronic permittivity is HSE06's, on the same structure.", "The indices and the reflectance, at normal incidence, hold well below the gap and above the vibrations, and the polarisability is by Clausius and Mossotti's relation. A single permittivity is a mean over directions, and the single index and the reflectance follow from the mean electronic permittivity. The principal indices are listed lowest first, and the birefringence is their spread.", "Tensors have x along a and y in the plane of a and b, and a Born tensor is that of the atom at its site's listed position, with a row for each direction of the field. An element's sites are numbered in the structure's order.", "The listed frequencies are harmonic, at Γ and transverse, with each degenerate set given once. Stability away from Γ wasn't calculated.", "The values leave out spin–orbit coupling.", "The remaining notes are on the crystal's structure and ground state.", "In our tests on oxides, the gap in r²SCAN with a U missed measured ones by 0.5 eV on average, and was about as often too wide as too narrow.", "r²SCAN+U can choose the wrong magnetic order, or give one to a crystal that really has none."], "caution": "The crystal's structure or ground state is in some doubt; see the notes after the results.", "structure": {"cell": {"a": 9.879, "b": 3.739, "c": 6.822, "beta": 116.26}, "sites": [["Ta", "4i", 0.1814, 0, 0.6399], ["V", "2a", 0, 0, 0], ["O", "4i", 0.0158, 0, 0.7009], ["O", "4i", 0.3032, 0, 0.4352], ["O", "4i", 0.3497, 0, 0.9013]], "relaxed_in": "r²SCAN+U (U = 1 eV on V)", "starting_structure": "a calculated one from the Open Quantum Materials Database"}, "values": {"static_permittivity": 13.3, "electronic_permittivity": 4.14, "ionic_permittivity": 9.12, "refractive_index": 2.03, "principal_refractive_indices": [1.979, 1.997, 2.125], "birefringence": 0.146, "reflectance_below_the_gap": 0.116, "electronic_polarisability_Å3_per_formula_unit": 13.8, "static_permittivity_tensor": [[15.8, 0, 3.57], [0, 15.1, 0], [3.57, 0, 8.94]], "electronic_permittivity_tensor": [[4.45, 0, 0.19], [0, 3.99, 0], [0.19, 0, 3.98]], "born_charges_e": [{"site": "Ta", "mean": 5.68, "tensor": [[6.13, 0, 1.03], [0, 6.07, 0], [0.62, 0, 4.85]]}, {"site": "V", "mean": 2.29, "tensor": [[2.24, 0, -0.28], [0, 2.3, 0], [0.24, 0, 2.33]]}, {"site": "O1", "mean": -2.14, "tensor": [[-3.48, 0, -0.15], [0, -0.99, 0], [-0.14, 0, -1.94]]}, {"site": "O2", "mean": -2.67, "tensor": [[-1.91, 0, 0.53], [0, -4.63, 0], [0.6, 0, -1.47]]}, {"site": "O3", "mean": -2.02, "tensor": [[-1.86, 0, -1.27], [0, -1.61, 0], [-1.19, 0, -2.6]]}], "infrared_active_frequencies_cm-1": [126, 186, 214, 232, 240, 290, 301, 404, 470, 605, 700, 805], "permittivity_that_each_adds": [0.0, 0.41, 2.35, 2.85, 0.2, 0.36, 0.27, 0.12, 0.74, 1.08, 0.61, 0.13], "other_optical_frequencies_cm-1": [123, 137, 188, 214, 269, 273, 301, 453, 515, 745, 752, 846], "highest_polar_longitudinal_frequency_cm-1": 875}, "ground_state": {"method": "r²SCAN+U", "program": "dft", "energy_above_hull_meV_per_atom": 91, "magnetic_order": "antiferromagnetic"}, "notes_on_the_results": {"notes": ["Of the 9.12 that the ions add to the mean permittivity, 2.85 comes from the vibration at 232 cm⁻¹ (kinetic energy 71% O, 19% V and 10% Ta), 2.35 from that at 214 cm⁻¹ (85% O and 10% V) and 1.08 from that at 605 cm⁻¹ (95% O). The lowest vibration that adds 0.1 or more is at 186 cm⁻¹ (64% V and 27% O), and adds 0.41. The polar vibrations' mean frequency, weighted by what each adds and taken over inverse squares, is 260 cm⁻¹.", "The lowest optical vibration's kinetic energy is 97% Ta, and the highest one's 95% O.", "The structure's symmetry forbids piezoelectricity.", "For comparison, the crystal was relaxed again and calculated wholly in PBEsol, with a U of 2.4 eV on V. Its volume there is 0.9% smaller. Its gap on the k-mesh is then 1.54 eV. That gives a mean electronic permittivity of 4.96 and a static one of 14.8, with the lowest vibration at 119 cm⁻¹. That relaxation, and any run in PBEsol with phonons or Berry phases, count in this record's times, but not in its values.", "The remaining notes are on the crystal's structure and ground state.", "The crystal lies 91 meV per atom above another structure of this formula, a measured one (COD 1001151) in space group P4_2/mnm."]}, "run_times": {"this_property": ["r²SCAN+U finite-difference Γ-point phonons with their ground state (18 atoms, 80 k-points, spin-polarised): 6.0 min on 16 vCPUs (AMD EPYC).", "r²SCAN+U single point with Berry-phase polarisation, 19 runs (18 atoms, 192 k-points, spin-polarised): 16 s to 1.8 min each on 16 vCPUs, summing to 12 min.", "HSE06 single point (18 atoms, 25 k-points, spin-polarised): 24 s on 16 vCPUs (AMD EPYC).", "HSE06 DFPT permittivity and Born charges with their ground state (18 atoms, 25 k-points, spin-polarised): 9.4 min on 32 vCPUs (Intel Xeon).", "PBEsol+U single point (18 atoms, 48 k-points, spin-polarised): 14 s on 4 vCPUs (AMD EPYC).", "PBEsol+U single point (18 atoms, 180 k-points, spin-polarised): 10 s on 16 vCPUs (AMD EPYC).", "PBEsol+U relaxation (18 atoms, 48 k-points, spin-polarised, 6 steps): 12 s on 16 vCPUs (AMD EPYC).", "PBEsol+U single point with band energies, 2 runs (18 atoms, 180 k-points, spin-polarised): 18 s (bands at 27 k-points) and 22 s (bands at 104 k-points) on 16 vCPUs (AMD EPYC).", "PBEsol+U DFPT Γ-point phonons, permittivity and Born charges with their ground state (18 atoms, 80 k-points, further k-points of its own for the field's response, spin-polarised): 65 s on 16 vCPUs (AMD EPYC).", "Together these used 11 vCPU-hours."]}}